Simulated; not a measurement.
{"formula": "Rb4Th2(P2Se6)3", "space_group": "P-1", "property": "point defect", "of": {"defect": "I on Se's site", "site": ["Se", "2i", 0.2734, 0.0296, 0.9793]}, "method": {"name": "HSE06 supercell at one k-point, with the atoms held where r²SCAN+rVV10 left them after a search in PBEsol, and corrected for its size", "program": "VASP 6.6.1, with our DFT code for the band gap and the permittivities, and pydefect 0.10.1 for the correction"}, "notes": ["VASP then ran HSE06 on three of the defect's structures and on the perfect cell, with the atoms held. Those are the states that were stable in r²SCAN or might become so, and the hybrid hasn't tested any other charge. The valence-band top is the perfect cell's highest level, moved by r²SCAN's step from its k-point to the true top, and the gap of 2.3 eV is HSE06's by our DFT code. These values leave out spin–orbit coupling, which hardly changes the ground state's gap.", "Only the nearest neighbours are listed, so longer bonds may be left out.", "The remaining notes are on the crystal's structure and ground state.", "A measured crystal that otherwise matches it is reported with a distortion to a lower symmetry, which the calculated one lacks.", "The gap in r²SCAN+rVV10 is typically 20 to 30% too narrow, by our tests."], "caution": "Some of these results are doubtful; see the notes after them.", "structure": {"cell": {"a": 10.3, "b": 10.546, "c": 16.693, "alpha": 90.4, "beta": 107.74, "gamma": 91.85}, "sites": [["Rb", "2i", 0.0239, 0.2521, 0.0321], ["Rb", "2i", 0.2585, 0.3186, 0.3705], ["Rb", "2i", 0.296, 0.8296, 0.6522], ["Rb", "2i", 0.4541, 0.7394, 0.9597], ["Th", "2i", 0.1948, 0.7755, 0.2784], ["Th", "2i", 0.2266, 0.2813, 0.6705], ["P", "2i", 0.0444, 0.9579, 0.7739], ["P", "2i", 0.0704, 0.5764, 0.4906], ["P", "2i", 0.2154, 0.085, 0.8512], ["P", "2i", 0.2739, 0.5695, 0.1218], ["P", "2i", 0.4599, 0.4948, 0.2152], ["P", "2i", 0.4911, 0.9285, 0.4466], ["Se", "2i", 0.0053, 0.9419, 0.351], ["Se", "2i", 0.0126, 0.2454, 0.4858], ["Se", "2i", 0.0313, 0.5647, 0.3518], ["Se", "2i", 0.0996, 0.7644, 0.7789], ["Se", "2i", 0.1105, 0.2711, 0.8271], ["Se", "2i", 0.1139, 0.0019, 0.1673], ["Se", "2i", 0.1237, 0.5171, 0.1871], ["Se", "2i", 0.2448, 0.4886, 0.0001], ["Se", "2i", 0.2734, 0.0296, 0.9793], ["Se", "2i", 0.2725, 0.5155, 0.5657], ["Se", "2i", 0.2945, 0.1129, 0.5379], ["Se", "2i", 0.2959, 0.7768, 0.1279], ["Se", "2i", 0.3574, 0.4507, 0.8195], ["Se", "2i", 0.3692, 0.7668, 0.4687], ["Se", "2i", 0.3741, 0.0831, 0.7886], ["Se", "2i", 0.3789, 0.0112, 0.3269], ["Se", "2i", 0.4181, 0.2947, 0.2186], ["Se", "2i", 0.468, 0.6175, 0.3277]], "relaxed_in": "r²SCAN+rVV10", "starting_structure": "a measured one from the Crystallography Open Database"}, "values": {"host_band_gap_eV": 2.33, "stable_charges": [1, -1], "further_charges_may_be_stable": true, "transition_levels": [{"charges": "+1/-1", "above_valence_band_eV": 1.27, "below_conduction_band_eV": 1.07}]}, "ground_state": {"method": "r²SCAN+rVV10", "program": "our DFT code", "energy_above_hull_meV_per_atom": 0, "magnetic_order": "none"}, "notes_on_the_results": {"notes": ["Charges from +1 to −1 were calculated, in a supercell of 60 atoms whose images lie 10.3 Å apart. There, at one mean-value k-point, away from Γ, VASP relaxed 13 defect structures with PBEsol, and then, with r²SCAN+rVV10, the best at each charge that the defect held. A relaxation stops, often at its first step in the second functional, once it is predicted to gain under 4 meV more in the first or 8 meV in the second, and that gain is counted. One that runs out of steps may have up to 50 meV left. The size correction (after Kumagai and Oba) uses a static permittivity of 9.2 to 11.9 by axis. Of three sites it is on the one that is lowest at a charge of +1, by 0.46 and 0.56 eV in PBEsol. Its other charges were started only there, and on another site its levels may differ. Of the 36 sites that Se has, only three were calculated.", "As the Fermi level rises through the gap, the defect's charge goes from +1 to −1. (+1/−1) lies 1.27 eV above the valence-band top and 1.07 eV below the conduction-band bottom. It takes more than one electron at once, but there the charge 0 lies 0.07 eV higher, so near that a negative U isn't shown.", "Counting from the valence-band top, the study from r²SCAN+rVV10's energies, in the same gap, has (+1/−1) at 1.22 eV.", "At a charge of +1, it has 1 P at 2.49 Å, where Se had 1 P at 2.13 Å. At a charge of −1, it has 4 Se at 3.24 to 3.85 Å, 1 P at 3.29 Å and 2 Rb at 3.46 to 3.71 Å, where Se had 1 P at 2.13 Å and 2 Rb at 3.55 to 3.82 Å, and lies 1.2 Å off the site.", "Much of the conduction-band bottom lies on Th, whose 5f levels r²SCAN+rVV10 misplaces, so the defect's levels are less sure than usual.", "The remaining notes are on the crystal's structure and ground state.", "The crystal's relaxation began in space group P1 with 60 atoms in the primitive cell, and ended within 0.03 Å of the higher symmetry of space group P-1."], "on_the_method": {"known_error": "Twenty donors' levels were 0.13 eV from measured ones on average, but the eight deeper than 0.1 eV were 0.3 off and the worst 1.2."}}, "run_times": {"this_property": ["Our DFT code, r²SCAN single point (60 atoms, 9 k-points): 5 s on one H100 GPU.", "Our DFT code, r²SCAN single point (60 atoms, 24 k-points): 73 s on 16 vCPUs (Intel Xeon).", "Our DFT code, r²SCAN single point with band energies, 4 runs (60 atoms): from 32 s (12 k-points, bands at 4 k-points) to 3.4 min (9 k-points, bands at 15 k-points) on 16 vCPUs (AMD EPYC), summing to 7.5 min.", "Our DFT code, HSE06 single point with band energies (60 atoms, 4 k-points, bands at 3 k-points): 37 min on 32 vCPUs (AMD EPYC).", "Our DFT code, r²SCAN DFPT Γ-point phonons, permittivity and Born charges with their ground state (60 atoms, 12 k-points, further k-points of its own for the field's response): 35 s on one H100 GPU.", "pydefect, finite-size charge corrections, 14 runs: 2 to 4 s each on 4 vCPUs (AMD EPYC), summing to 32 s.", "Its runs, timed or not, include those on the perfect crystal, and the semilocal search for the defect's structures."]}}